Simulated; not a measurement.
{"material": "amorphous Mn₃₅Co₃₁B₂₀P₁₄", "nominal_atomic_percent": {"B": 20.0, "Co": 31.0, "Mn": 35.0, "P": 14.0}, "how_its_cells_were_made": "The learned potential PET-OMat-S 1.0 cooled 4 melts of about 100 atoms (starting temperature 2300 to 2600 K) at 63 to 71 K/ps, with its pressure corrected to DFT's, to 45% of their starting temperature, and then to 300 K in a few ps. VASP, in r²SCAN at one k-point, with collinear spin from a ferromagnetic start, then relaxed each glass's atoms and volume at 0 K. So fast a quench leaves more disorder than a real glass has, and the composition may really crystallise or unmix.", "cell": "Number 1 of 4. One cell's values scatter about the glass's.", "atoms_in_the_cell": {"B": 20, "Co": 31, "Mn": 35, "P": 14}, "structure": {"method": "A learned potential's quench, relaxed in r²SCAN by VASP.", "cubic_cell_side_angstrom": 10.273, "positions_angstrom": {"B": [[3.08, 5.83, 7.28], [9.93, 8.86, 2.95], [2.13, 6.91, 2.43], [3.5, 3.84, 3.87], [8.04, 3.16, 6.78], [5.24, 2.98, 1.4], [9.67, 9.99, 8.67], [7.36, 3.63, 2.21], [5.29, 2.25, 7.6], [3.25, 5.44, 8.94], [4.59, 4.3, 5.21], [3.12, 8.37, 0.03], [10.24, 8.79, 9.82], [8.95, 2.02, 9.76], [0.98, 3.62, 2.07], [9.12, 6.16, 2.48], [10.07, 10.23, 7.02], [3.77, 2.1, 0.73], [6.08, 5.04, 4.91], [2.25, 4.64, 10.11]], "Co": [[0.28, 6.91, 3.58], [8.37, 7.74, 3.6], [8.34, 5.05, 1.03], [3.3, 7.38, 6.01], [5.09, 5.71, 6.58], [5.39, 5.9, 9.18], [8.11, 9.46, 7.08], [2.65, 4.63, 5.65], [10.07, 5.89, 7.2], [6.2, 3.1, 5.99], [3.48, 1.1, 7.36], [0.48, 0.32, 3.07], [5.82, 9.8, 3.8], [6.67, 1.64, 2.26], [0.05, 0.57, 0.11], [8.23, 8.41, 9.26], [1.82, 9.41, 6.55], [5.55, 3.63, 3.43], [8.91, 3.68, 8.45], [10.21, 8.32, 7.72], [7.26, 1.71, 8.13], [6.46, 4.01, 8.18], [0.91, 1.04, 5.68], [7.87, 2.99, 4.11], [3.53, 0.06, 0.77], [1.93, 5.14, 3.37], [7.83, 5.85, 8.76], [8.32, 0.18, 3.43], [3.67, 7.46, 8.46], [6.36, 7.12, 4.95], [9.92, 3.4, 6.01]], "Mn": [[2.5, 2.22, 9.29], [9.89, 9.16, 5.12], [7.14, 3.02, 0.08], [7.94, 5.2, 6.01], [6.29, 7.73, 2.32], [1.37, 7.02, 9.28], [3.53, 10.21, 4.94], [7.79, 0.3, 0.43], [8.46, 1.22, 5.9], [5.28, 8.5, 10.14], [1.98, 9.76, 9.08], [0.11, 1.75, 8.11], [9.08, 7.84, 1.23], [5.79, 0.36, 6.56], [1.71, 1.65, 1.43], [3.93, 2.36, 5.34], [1.29, 8.68, 1.32], [5.08, 1.17, 9.49], [1.98, 8.4, 4.06], [6.0, 7.84, 7.51], [1.71, 2.68, 3.92], [9.73, 4.37, 3.39], [0.36, 3.4, 0.06], [4.46, 3.82, 9.88], [5.76, 5.16, 1.32], [9.14, 2.21, 1.83], [3.95, 3.83, 7.5], [3.1, 3.87, 1.74], [3.34, 6.31, 0.7], [1.44, 4.36, 8.12], [7.32, 5.49, 3.32], [4.18, 1.61, 2.8], [0.72, 5.67, 1.29], [4.34, 5.94, 3.55], [3.79, 8.36, 2.19]], "P": [[6.68, 9.86, 8.68], [4.49, 8.12, 4.35], [2.56, 0.03, 2.8], [5.61, 10.04, 1.59], [8.35, 7.26, 7.22], [1.98, 2.66, 6.69], [1.11, 7.39, 6.09], [0.57, 5.26, 5.22], [3.92, 9.23, 7.25], [7.07, 6.91, 0.19], [7.49, 9.14, 5.05], [9.78, 1.92, 4.14], [6.0, 1.59, 4.42], [9.89, 5.44, 9.47]]}}, "density": {"method": "The volume that VASP's r²SCAN gave after the learned potential's quench.", "known_error": "Against 31 measured amorphous metals it was 3% high on average, and its root-mean-square error in a change was 9%.", "g_per_cm3": 6.74}}